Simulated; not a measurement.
{"material": "amorphous Si₅₁B₂₅Zn₂₄ oxide", "family": "silicate glasses and oxynitrides", "design": {"base": "Si", "second": "B", "second_percent": 25, "third": "Zn", "third_percent": 24, "fourth": null, "fourth_percent": 0, "nitrogen": 0}, "nominal_atomic_percent": {"B": 9.49, "O": 62.05, "Si": 19.35, "Zn": 9.11}, "method": "One cell of this glass, which learned potentials quenched from the melt and DFT then relaxed. One cell's values scatter about the glass's. Springs kept the hot anions from pairing. So fast a quench leaves more disorder than a real glass has, and the composition may really crystallise or unmix. VASP then calculated the cells in r²SCAN+rVV10 at one k-point, without spin. A cell counts as relaxed if no force is over 0.15 eV/Å. A learned potential proposes how the ions follow a strain or a field, and directions in which it slides are pinned. That can leave one cell's modulus a fifth too high. The moduli are Voigt's averages, an upper bound. Neighbours are counted within 1.32 times the cation's usual distance to its three nearest anions, and their means are over the cations. The mean bond length averages each kind of bond's median. The formation energy is from the elements' crystals and molecules, whose runs had their own cutoff and k-meshes, with no correction. The electrons' responses are plain r²SCAN's. The spectrum is of independent electrons on a finer mesh, with the empty bands raised by HSE06's shift. Tauc's line is fitted where α is 30,000 to 200,000 per cm, and no gap is given where it ends well below the cells' lowest transitions. The index is at 633 nm, from ε∞ in a finite field, with that spectrum's dispersion.", "check_against_measurements": {"summary": "Against measurements on dense films and bulk glasses of oxides and oxynitrides, this method's mean error, and its root-mean-square error in a change, were: density 1% low and 5% (45 cases); Young's modulus 18% low and 21% (29 cases); index 1% high and 3% (34 cases); dielectric constant κ 3% low and 37% (76 cases); Tauc gap 13% low and 23% (31 cases, and 1 with no value). Over amorphous materials of all sorts, they were 1% high and 2% for 50 bond lengths, and 1% high and 13% for 53 coordination numbers. No formation energy or thermal conductivity was compared.", "properties": {"density": {"bar": "met", "least_change_taken_as_resolved": "12%"}, "Young's modulus": {"bar": "missed, with an error in a change of 21% (23% among films), against a bar of 11% and 64% for predicting no change", "least_change_taken_as_resolved": "26%"}, "refractive index": {"bar": "missed, with an error in a change of 4.1% among films, against a bar of 3.5% and 19% for predicting no change", "least_change_taken_as_resolved": "7%"}, "dielectric constant κ": {"bar": "missed, with an error in a change of 37% (45% among films), against a bar of 15% and 90% for predicting no change", "least_change_taken_as_resolved": "57%"}, "Tauc gap": {"bar": "missed, with an error in a change of 23%, against a bar of 9% and 39% for predicting no change", "least_change_taken_as_resolved": "26%"}, "mean bond length": {"bar": "missed, with an error in a change of 2.7% among films, against a bar of 2% and 22% for predicting no change", "least_change_taken_as_resolved": "4%"}, "mean coordination number": {"bar": "missed, with an error in a change of 13% (15% among films), against a bar of 10% and 69% for predicting no change", "least_change_taken_as_resolved": "17%"}}}, "atoms_in_the_cell": {"B": 8, "O": 61, "Si": 20, "Zn": 9}, "density_g_per_cm3": 2.504, "youngs_modulus_gpa": 49.507, "mean_coordination": 3.703, "mean_bond_length_angstrom": 1.65, "formation_energy_ev_per_atom": -2.609, "static_dielectric_constant": 4.77, "refractive_index": 1.5, "tauc_gap_ev": 5.26, "bulk_modulus_gpa": 35.002, "shear_modulus_gpa": 19.579, "electronic_dielectric_constant": 2.222, "hse06_gap_between_levels_at_gamma_ev": 5.205, "failures": [], "structure_from_the_learned_potential": {"cubic_cell_side_angstrom": 11.398, "positions_angstrom": {"B": [[4.184, 3.581, 1.521], [8.047, 4.388, 2.514], [2.059, 0.997, 5.058], [7.05, 5.636, 0.534], [3.643, 9.076, 7.824], [10.079, 7.321, 6.54], [11.251, 9.363, 3.826], [7.182, 8.199, 2.813]], "O": [[8.201, 1.746, 11.363], [10.689, 10.336, 4.623], [4.455, 3.103, 0.295], [0.884, 6.968, 9.814], [8.561, 3.69, 9.721], [6.935, 6.268, 5.509], [3.494, 4.057, 6.345], [4.694, 0.352, 3.098], [3.542, 4.821, 1.511], [4.46, 8.888, 1.304], [3.006, 10.526, 10.662], [4.148, 1.055, 9.141], [5.044, 5.926, 7.356], [9.551, 6.63, 5.476], [10.045, 4.421, 7.675], [2.639, 8.3, 8.484], [0.789, 0.929, 5.522], [5.586, 11.121, 10.82], [4.285, 9.312, 3.907], [3.431, 6.881, 10.566], [0.876, 9.974, 6.693], [10.585, 9.012, 2.68], [0.918, 3.98, 5.662], [7.07, 4.772, 1.63], [6.553, 1.574, 1.837], [2.75, 11.197, 4.82], [11.257, 9.37, 9.678], [2.817, 4.689, 3.958], [10.108, 0.068, 6.938], [1.191, 8.513, 0.563], [9.369, 8.222, 7.312], [7.378, 9.301, 1.995], [3.408, 7.041, 2.936], [9.021, 0.542, 2.164], [7.917, 10.237, 7.971], [8.197, 8.415, 9.83], [11.38, 7.118, 6.874], [10.234, 7.7, 0.044], [6.182, 5.546, 10.945], [4.508, 9.856, 8.589], [6.375, 2.22, 9.617], [8.652, 1.204, 8.775], [8.025, 6.628, 0.522], [5.984, 7.553, 2.906], [6.216, 2.037, 4.492], [8.414, 5.117, 3.608], [1.012, 8.676, 4.03], [7.514, 5.219, 7.862], [6.822, 7.8, 7.667], [2.631, 5.609, 8.337], [1.157, 5.898, 2.214], [4.413, 3.717, 8.743], [9.304, 6.119, 9.579], [5.534, 2.009, 7.069], [5.365, 11.213, 5.545], [2.69, 2.164, 4.797], [8.188, 7.765, 3.615], [7.715, 0.83, 6.303], [3.678, 9.056, 6.504], [8.628, 3.152, 2.317], [4.526, 2.987, 2.696]], "Si": [[8.622, 0.215, 7.498], [6.594, 6.296, 7.101], [4.5, 8.183, 2.756], [8.231, 6.422, 4.55], [8.076, 8.656, 8.217], [3.899, 4.839, 7.659], [2.425, 6.904, 9.314], [6.212, 1.162, 5.873], [2.631, 5.624, 2.681], [4.245, 10.927, 9.792], [4.286, 10.839, 4.4], [5.487, 1.764, 3.082], [8.908, 4.861, 8.644], [8.22, 1.756, 1.599], [2.389, 3.747, 5.191], [8.896, 7.202, 10.686], [8.017, 2.214, 9.83], [11.309, 11.027, 5.971], [5.082, 2.247, 8.59], [0.205, 8.22, 10.71]], "Zn": [[0.388, 8.722, 8.027], [2.136, 9.003, 5.488], [6.013, 9.897, 0.789], [0.522, 7.637, 2.19], [2.992, 8.816, 0.05], [4.367, 5.283, 11.062], [5.541, 1.585, 0.015], [9.173, 10.12, 2.23], [0.076, 5.134, 6.768]]}}, "structure_relaxed_by_dft": {"cubic_cell_side_angstrom": 11.364, "positions_angstrom": {"B": [[4.147, 3.563, 1.486], [8.002, 4.395, 2.516], [2.062, 0.971, 5.014], [7.005, 5.662, 0.552], [3.65, 9.019, 7.791], [10.056, 7.309, 6.555], [11.214, 9.292, 3.817], [7.16, 8.167, 2.807]], "O": [[8.195, 1.733, 11.34], [10.638, 10.246, 4.631], [4.459, 3.105, 0.253], [0.865, 6.942, 9.792], [8.559, 3.697, 9.711], [6.89, 6.274, 5.519], [3.512, 4.038, 6.307], [4.693, 0.331, 3.075], [3.493, 4.791, 1.473], [4.469, 8.832, 1.276], [2.997, 10.491, 10.618], [4.142, 1.06, 9.11], [4.995, 5.946, 7.359], [9.509, 6.617, 5.499], [10.014, 4.498, 7.662], [2.633, 8.266, 8.468], [0.777, 0.914, 5.443], [5.588, 11.074, 10.765], [4.296, 9.255, 3.882], [3.426, 6.814, 10.52], [0.927, 9.963, 6.661], [10.545, 8.957, 2.668], [0.93, 3.936, 5.673], [7.024, 4.778, 1.629], [6.537, 1.575, 1.828], [2.753, 11.135, 4.791], [11.238, 9.357, 9.635], [2.796, 4.661, 3.932], [10.094, 0.053, 6.925], [1.208, 8.492, 0.554], [9.351, 8.189, 7.354], [7.348, 9.284, 2.005], [3.383, 7.0, 2.899], [8.991, 0.546, 2.21], [7.886, 10.224, 7.936], [8.16, 8.462, 9.854], [0.013, 7.126, 6.839], [10.208, 7.699, 0.064], [6.166, 5.585, 10.899], [4.503, 9.822, 8.544], [6.372, 2.23, 9.589], [8.644, 1.215, 8.75], [7.976, 6.67, 0.581], [5.977, 7.485, 2.876], [6.19, 2.046, 4.47], [8.358, 5.125, 3.615], [1.02, 8.618, 4.004], [7.454, 5.191, 7.86], [6.797, 7.785, 7.698], [2.576, 5.572, 8.289], [1.113, 5.851, 2.192], [4.399, 3.728, 8.728], [9.21, 6.151, 9.578], [5.525, 2.024, 7.047], [5.352, 11.184, 5.533], [2.714, 2.137, 4.778], [8.154, 7.777, 3.651], [7.708, 0.847, 6.272], [3.696, 8.95, 6.469], [8.594, 3.166, 2.314], [4.483, 2.956, 2.657]], "Si": [[8.606, 0.23, 7.474], [6.551, 6.293, 7.111], [4.495, 8.124, 2.728], [8.193, 6.419, 4.568], [8.051, 8.653, 8.231], [3.87, 4.831, 7.628], [2.402, 6.859, 9.284], [6.2, 1.173, 5.851], [2.597, 5.586, 2.646], [4.24, 10.894, 9.748], [4.291, 10.783, 4.374], [5.461, 1.756, 3.062], [8.861, 4.881, 8.641], [8.208, 1.759, 1.611], [2.394, 3.714, 5.166], [8.843, 7.23, 10.7], [8.015, 2.221, 9.816], [11.286, 10.984, 5.943], [5.077, 2.258, 8.568], [0.205, 8.211, 10.678]], "Zn": [[0.446, 8.713, 7.994], [2.157, 8.951, 5.443], [6.022, 9.833, 0.749], [0.498, 7.593, 2.146], [3.009, 8.767, 0.025], [4.367, 5.182, 10.951], [5.537, 1.566, 0.013], [9.129, 10.095, 2.302], [0.091, 5.144, 6.723]]}}, "run_times": ["melt and quench on the learned potential PET-MAD-S 1.6 (with VASP's single points, to correct its pressure), 6 runs (98 to 105 atoms): 4,717 to 7,916 s each on 4 vCPUs (AMD EPYC, Intel Xeon).", "r²SCAN+rVV10 relaxation in VASP, 6 runs (98 to 105 atoms): 676 to 3,741 s each on 16 vCPUs (AMD EPYC, Intel Xeon).", "r²SCAN response to a field in VASP, 4 runs (98 to 105 atoms): 1,430 to 1,856 s each on 16 vCPUs (AMD EPYC).", "r²SCAN+rVV10 force constants in VASP, 4 runs (98 to 105 atoms): 1,370 to 2,034 s each on 16 vCPUs (AMD EPYC).", "r²SCAN+rVV10 elastic constants in VASP, with no result: 2,344 s on 16 vCPUs (AMD EPYC).", "HSE06 levels in VASP, 4 runs (98 to 105 atoms): 167 to 319 s each on 16 vCPUs (AMD EPYC, Intel Xeon).", "r²SCAN optical spectrum in VASP, 4 runs (98 to 105 atoms): 524 to 994 s each on 16 vCPUs (AMD EPYC, Intel Xeon).", "r²SCAN+rVV10 elastic constants in VASP, 5 runs (98 to 105 atoms): 1,663 to 3,380 s each on 16 vCPUs (AMD EPYC, Intel Xeon).", "r²SCAN response to a field in VASP (again, by damped steps, as the Born charges had missed their sum rule) (98 atoms): 2,920 s on 16 vCPUs (Intel Xeon)."]}